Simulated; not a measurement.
{"property": "hyperfine couplings of a paramagnetic defect, as ESR and ENDOR would see them", "host": "wurtzite AlN", "formula": "AlN", "defect": "Hf on a site of Al next to Y on a site of Al", "symbol": "Hf_Al–Y_Al", "charge": 0, "spin_S": "1/2", "method": "Every coupling is calculated by DFT, and not measured, in the plane-wave PAW program VASP 6.6.1 (a patched build), with the tensors as in Szász, Hornos, Marsman and Gali (Phys. Rev. B 88, 075202). Each is under its method's name: the screened hybrid HSE06; DD-PBE0, an unscreened hybrid with a share of 1/ε∞ = 0.236 of exact exchange (with ε∞ from r²SCAN in our DFT code); the meta-GGA r²SCAN; or the GGA PBEsol. With less exact exchange a trapped carrier tends to spread further. The cell has 160 sites, on r²SCAN's lattice from our DFT code, with the Γ point alone, a cutoff of 400 eV and the PAW files Al_GW, Hf_sv, N and Y_sv. The starting structure and the spin came from an earlier search over sites, shapes and spins, in r²SCAN and HSE06 in our DFT code. HSE06 relaxed it at that spin, aiming at forces under 0.05 eV/Å. Each method was then made self-consistent at that one structure and spin, from HSE06's orbitals. To show the one k-point's error, which is probably smaller in the hybrids, PBEsol was also run on a 2×2×2 Monkhorst–Pack mesh. The contact term includes VASP's perturbative term for the core's polarisation at N, which VASP finds with a GGA's potential in every method. It leaves out the frozen core's polarisation at Al, Hf and Y. No quadrupole coupling is given for Hf, as the field gradient there depends too much on the PAW file or on spin–orbit coupling. The calculation is scalar-relativistic, with no spin–orbit coupling, and so has no g shift and no orbital term. It has no vibrations either. Nuclear spins, moments and abundances are from EasySpin's table, after Stone (IAEA INDC(NDS)-0658 and 0650).", "lab_check": "Couplings of a host's own d metal, or of a guest like it, with spin in its d shell are hardly checked, and may be as poor as those of other transition metals. For transition-metal guests' own nuclei, the method missed its check against 28 measured couplings: HSE06's median error in a coupling's size was 39%, with 8 within 30%. DD-PBE0's was 39%, r²SCAN's 51% and PBEsol's 48%. Even the 16 d³ and d⁵ ions of V to Fe, which have little orbital moment, were all too small in size in HSE06, by 30 to 57%. The 5 d⁷ and d⁸ ions of Co, Ni and Cu, whose orbital term is left out, were all too large, by 15 to 216%. For nuclei other than transition-metal guests' own, the method passed its check against 73 measured couplings of 45 centres: HSE06's median error in a coupling's size was 7%, with 65 within 30%. DD-PBE0's was 7%, r²SCAN's 10% and PBEsol's 19%. HSE06's median error in 16 measured quadrupole couplings' sizes was 8%, and 58 of 71 centres had the point group of their source's model. Signs weren't checked, and many of the measured values were read from abstracts or from others' tables. Another 8 measured centres have no finished calculation.", "known_error": "In tests in HSE06 on a few centres, the largest coupling of the atom with the most spin changed by up to 7% in a cell twice as large (5 centres, in SiC, AlN, Si₃N₄ and HfO₂), by up to 3% with a higher cutoff and finer grids (9 centres), and by under 1% when relaxed further (10). In the first two of those tests, weaker couplings changed by up to 11% and 6%. All of those were at the Γ point. For five more centres in smaller cells of InGaZnO₄, In₂O₃ and ZnO, three of them at a mean-value point, the higher cutoff and finer grids changed none by over 4%. In narrower gaps the spin reaches further, and the errors are larger: for Se⁺ in Si, in PBEsol, 512 sites on a mesh changed the nearest Si's coupling by about 20%, and a weaker one by over a factor of two. Each PAW file was tested on a few small radicals or free ions, against all-electron X2C in PySCF in the same functional, with the coupling's operator by our own code. Each isotope below has VASP's error in a for the worst test with s-like spin, and for the worst with pure p or d spin, whose a comes from polarisation alone, where there was such a test. Those errors are percentages of the all-electron HSE06 value, and a positive one lies on the side away from zero. With p or d spin, much of r²SCAN's and PBEsol's difference from HSE06 in a is this error in the core's treatment, so b and the atoms' spins compare the functionals more fairly. The field gradients weren't tested in that way. Quadrupole couplings of B, Zn, Ga, Ge and In may be somewhat off. Searching 61 defects again, with three times the random moves, found a lower state at 7 of their 183 stable charges (4%).", "definitions": "Couplings are for H = S·A·I, with the state's whole spin S, and include the sign of the isotope's magnetic moment. The isotropic part a is the contact term. The axial part b is half of the dipolar principal value of largest size, so an axial tensor has a + 2b along its axis and a − b across it. At g = 2, 28.0 MHz splits a line by 1 mT. Vzz is the electric field gradient's principal value of largest size, and η is |Vxx − Vyy|/|Vzz|. In the methods other than HSE06, b and Vzz are from the principal values whose axes lie nearest to HSE06's. An atom's spin is the net spin, in electrons, of all the space that is nearer to it than to any other atom, so a vacancy's is shared among its neighbours. The parts by angular momentum are those within its PAW sphere, which misses much of a diffuse orbital and can take in some of a neighbour's. Places are in Å from the defect's middle. They and the axes are in the Cartesian frame of the primitive cell below. A small v is a vacancy.", "notes": ["Spin lies in the d shell of Hf. Except in high-spin d⁵ and octahedral d³, the missing orbital term can change its couplings by up to a factor of three, or even their sign.", "The quadrupole coupling of Al may be somewhat too small, through its PAW file."], "structure_in_HSE06": {"in_words": "One Hf lies on a 4-fold site of Al, with 4 N at 2.02 to 2.10 Å. One Y lies on a 4-fold site of Al, with 5 N at 2.16 to 2.99 Å. Those two atoms are 3.09 Å apart.", "atoms_as_element_x_y_z_spin": ["Hf -0.76 -1.35 0.01 0.31", "Y 0.76 1.35 -0.01 0.22", "N -1.11 0.49 -0.75 0.06", "N 0.87 -2.36 -0.67 0.03", "N -0.85 -1.35 2.07 0.03", "N -2.53 -2.29 -0.60 0.03", "N 2.54 0.35 -0.69 0.03", "N 0.71 3.45 -0.65 0.02", "N 0.73 1.39 2.20 0.02"]}, "spin_on_all_atoms_by_element": {"HSE06": {"Al": 0.18, "Hf": 0.31, "N": 0.29, "Y": 0.22}, "DD-PBE0": {"Al": 0.18, "Hf": 0.31, "N": 0.29, "Y": 0.22}, "r²SCAN": {"Al": 0.18, "Hf": 0.31, "N": 0.3, "Y": 0.21}, "PBEsol": {"Al": 0.21, "Hf": 0.28, "N": 0.32, "Y": 0.2}, "PBEsol on the mesh": {"Al": 0.19, "Hf": 0.29, "N": 0.3, "Y": 0.21}}, "isotopes": {"¹⁷⁷Hf": {"I": "7/2", "γ/2π_MHz/T": 1.728, "Q_barn": 3.37, "natural_abundance_percent": 18.6, "tests_on_radicals": {"with pure d spin": "none", "with s-like spin": {"all_electron_a_in_HSE06_MHz": 511, "VASP's_error_percent": {"HSE06": 10, "r²SCAN": 10, "PBEsol": 12}}, "VASP's_error_in_b_in_HSE06_percent": -7}}, "⁸⁹Y": {"I": "1/2", "γ/2π_MHz/T": -2.095, "natural_abundance_percent": 100.0, "tests_on_radicals": {"with pure d spin": "none", "with s-like spin": {"all_electron_a_in_HSE06_MHz": -782, "VASP's_error_percent": {"HSE06": 3, "r²SCAN": 4, "PBEsol": 3}}, "VASP's_error_in_b_in_HSE06_percent": 8}}, "²⁷Al": {"I": "5/2", "γ/2π_MHz/T": 11.103, "Q_barn": 0.1466, "natural_abundance_percent": 100.0, "tests_on_radicals": {"with s-like spin": {"all_electron_a_in_HSE06_MHz": 640, "VASP's_error_percent": {"HSE06": -1, "r²SCAN": -5, "PBEsol": 0}}, "with pure p spin": {"all_electron_a_in_HSE06_MHz": -118, "VASP's_error_percent": {"HSE06": 4, "r²SCAN": 11, "PBEsol": -4}}, "VASP's_error_in_b_in_HSE06_percent": 0}}, "¹⁴N": {"I": "1", "γ/2π_MHz/T": 3.078, "Q_barn": 0.02044, "natural_abundance_percent": 99.632, "tests_on_radicals": {"with s-like spin": {"all_electron_a_in_HSE06_MHz": 127, "VASP's_error_percent": {"HSE06": 2, "r²SCAN": 13, "PBEsol": 5}}, "with pure p spin": {"all_electron_a_in_HSE06_MHz": 26.2, "VASP's_error_percent": {"HSE06": 6, "r²SCAN": 67, "PBEsol": 22}}, "VASP's_error_in_b_in_HSE06_percent": 3}}}, "about_the_shells": "No symmetry was imposed on the runs. The approximate point group has those of the crystal's operations that keep the nearby atoms within 0.07 Å (0.2 Å in a flexible network, if its bonds match), and the main spins and their couplings within 15%, in HSE06 or on a mesh if one was run. Spins and tensors are averaged over it, since the supercell and its k-point often have less symmetry than the defect. Where they split like nuclei by more than that, the group found is too low. A shell is the nuclei of one element that lie about as far from the defect's middle and whose principal values match within about 5% of the largest, by symmetry or by chance. Its values are their mean, and its place, neighbours and axis are those of one of them. Only the defect's own atoms, those with the most spin and the most strongly coupled are given, and none that lies nearly as close to the defect's image in the next cell. The values are for one frozen structure, whose spin can be gathered on fewer atoms than ESR finds. A real centre that hops or tunnels between like distortions shows their average, and one on another of the host's sites may differ.", "approximate_point_group": "C1", "shells": [{"nucleus": "¹⁷⁷Hf", "count": 1, "role": "the defect's own and the one with the most spin in HSE06", "place_Å": "-0.76 -1.35 0.01", "neighbours": "4 N at 2.02 to 2.10 Å", "spin_on_each_atom": {"HSE06": 0.312, "DD-PBE0": 0.31, "r²SCAN": 0.306, "PBEsol": 0.276, "PBEsol on the mesh": 0.292}, "spin_in_its_sphere_in_HSE06": {"s": 0.004, "p": 0.015, "d": 0.165}, "isotropic_a_MHz": {"HSE06": 105, "DD-PBE0": 105, "r²SCAN": 113, "PBEsol": 100, "PBEsol on the mesh": 91.5}, "axial_b_MHz": {"HSE06": 25.1, "DD-PBE0": 25.3, "r²SCAN": 24.6, "PBEsol": 22.8, "PBEsol on the mesh": 24.2}, "principal_values_in_HSE06_MHz": [156, 83.6, 76.8], "axis_of_b_in_HSE06": "0.84 0.47 0.27"}, {"nucleus": "⁸⁹Y", "count": 1, "role": "the defect's own", "place_Å": "0.76 1.35 -0.01", "from_the_nearest_atom_with_the_most_spin_Å": 3.1, "neighbours": "5 N at 2.16 to 2.99 Å", "spin_on_each_atom": {"HSE06": 0.217, "DD-PBE0": 0.216, "r²SCAN": 0.211, "PBEsol": 0.2, "PBEsol on the mesh": 0.211}, "spin_in_its_sphere_in_HSE06": {"s": 0.006, "p": 0.073, "d": 0.131, "f": 0.011}, "isotropic_a_MHz": {"HSE06": -25.0, "DD-PBE0": -25.0, "PBEsol": -22.2, "PBEsol on the mesh": -19.4}, "axial_b_MHz": {"HSE06": -11.0, "DD-PBE0": -11.1, "r²SCAN": -11.4, "PBEsol": -10.2, "PBEsol on the mesh": -10.9}, "principal_values_in_HSE06_MHz": [-47.0, -15.4, -12.6], "axis_of_b_in_HSE06": "-0.02 0.96 -0.28"}, {"nucleus": "²⁷Al", "count": 1, "place_Å": "-2.43 -2.25 2.56", "from_the_nearest_atom_with_the_most_spin_Å": 3.18, "neighbours": "4 N at 1.87 to 1.89 Å", "spin_on_each_atom": {"HSE06": 0.006, "DD-PBE0": 0.006, "r²SCAN": 0.006, "PBEsol": 0.007, "PBEsol on the mesh": 0.006}, "spin_in_its_sphere_in_HSE06": {"s": 0.002, "p": 0.002}, "isotropic_a_MHz": {"PBEsol": 27.8, "PBEsol on the mesh": 20.7}, "axial_b_MHz": {"HSE06": 0.96, "DD-PBE0": 0.97, "r²SCAN": 1.01, "PBEsol": 0.84, "PBEsol on the mesh": 0.99}, "principal_values_in_HSE06_MHz": [24.6, 21.8, 21.6], "axis_of_b_in_HSE06": "0.90 0.35 -0.26", "quadrupole_coupling_eQVzz/h_MHz": {"HSE06": 1.71, "DD-PBE0": 1.71, "r²SCAN": 1.66, "PBEsol": 1.82, "PBEsol on the mesh": 1.71}, "η_in_HSE06": 0.45}, {"nucleus": "²⁷Al", "count": 1, "place_Å": "3.84 -2.23 2.51", "from_the_nearest_atom_with_the_most_spin_Å": 5.31, "neighbours": "4 N at 1.88 to 1.89 Å", "spin_on_each_atom": {"HSE06": 0.006, "DD-PBE0": 0.006, "r²SCAN": 0.007, "PBEsol": 0.008, "PBEsol on the mesh": 0.006}, "spin_in_its_sphere_in_HSE06": {"s": 0.002, "p": 0.002}, "isotropic_a_MHz": {"PBEsol": 26.9, "PBEsol on the mesh": 18.2}, "axial_b_MHz": {"HSE06": 0.97, "DD-PBE0": 0.98, "r²SCAN": 1.05, "PBEsol": 0.88, "PBEsol on the mesh": 0.92}, "principal_values_in_HSE06_MHz": [23.5, 20.6, 20.6], "axis_of_b_in_HSE06": "0.85 -0.53 0.03", "quadrupole_coupling_eQVzz/h_MHz": {"HSE06": 1.75, "DD-PBE0": 1.76, "r²SCAN": 1.73, "PBEsol": 1.65, "PBEsol on the mesh": 1.63}, "η_in_HSE06": 0.55}, {"nucleus": "²⁷Al", "count": 1, "place_Å": "0.76 -4.09 0.02", "from_the_nearest_atom_with_the_most_spin_Å": 3.14, "neighbours": "4 N at 1.86 to 1.90 Å", "spin_on_each_atom": {"HSE06": 0.005, "DD-PBE0": 0.005, "r²SCAN": 0.005, "PBEsol": 0.006, "PBEsol on the mesh": 0.005}, "spin_in_its_sphere_in_HSE06": {"s": 0.002, "p": 0.002, "d": 0.001}, "isotropic_a_MHz": {"HSE06": 14.9, "DD-PBE0": 15.0, "r²SCAN": 15.4, "PBEsol": 18.4, "PBEsol on the mesh": 15.7}, "axial_b_MHz": {"HSE06": 0.84, "DD-PBE0": 0.85, "r²SCAN": 0.85, "PBEsol": 0.73, "PBEsol on the mesh": 0.82}, "principal_values_in_HSE06_MHz": [16.5, 14.2, 13.8], "axis_of_b_in_HSE06": "-0.19 0.84 -0.51", "quadrupole_coupling_eQVzz/h_MHz": {"HSE06": -3.56, "DD-PBE0": -3.57, "r²SCAN": -3.48, "PBEsol": -3.59, "PBEsol on the mesh": -3.4}, "η_in_HSE06": 0.41}, {"nucleus": "²⁷Al", "count": 1, "place_Å": "2.32 -1.35 0.03", "from_the_nearest_atom_with_the_most_spin_Å": 3.07, "neighbours": "4 N at 1.85 to 1.92 Å", "spin_on_each_atom": {"HSE06": 0.099, "DD-PBE0": 0.1, "r²SCAN": 0.099, "PBEsol": 0.092, "PBEsol on the mesh": 0.094}, "spin_in_its_sphere_in_HSE06": {"s": 0.001, "p": 0.009, "d": 0.01}, "isotropic_a_MHz": {"PBEsol": 17.5, "PBEsol on the mesh": 12.2}, "axial_b_MHz": {"HSE06": 5.54, "DD-PBE0": 5.58, "r²SCAN": 5.69, "PBEsol": 5.33, "PBEsol on the mesh": 5.8}, "principal_values_in_HSE06_MHz": [15.0, -1.64, -1.57], "axis_of_b_in_HSE06": "0.85 -0.47 -0.23", "quadrupole_coupling_eQVzz/h_MHz": {"HSE06": 3.78, "DD-PBE0": 3.79, "r²SCAN": 3.79, "PBEsol": 3.77, "PBEsol on the mesh": 3.84}, "η_in_HSE06": 0.51}, {"nucleus": "¹⁴N", "count": 1, "place_Å": "-2.53 -2.29 -0.60", "from_the_nearest_atom_with_the_most_spin_Å": 2.1, "neighbours": "3 Al at 1.87 to 1.89 Å and 1 Hf at 2.10 Å", "spin_on_each_atom": {"HSE06": 0.034, "DD-PBE0": 0.035, "r²SCAN": 0.037, "PBEsol": 0.037, "PBEsol on the mesh": 0.036}, "spin_in_its_sphere_in_HSE06": {"s": 0.004, "p": 0.017}, "isotropic_a_MHz": {"HSE06": 11.4, "DD-PBE0": 11.3, "r²SCAN": 13.2, "PBEsol": 12.4, "PBEsol on the mesh": 9.74}, "core's_part_of_a_in_HSE06_MHz": -1.22, "axial_b_MHz": {"HSE06": 1.61, "DD-PBE0": 1.62, "r²SCAN": 1.74, "PBEsol": 1.58, "PBEsol on the mesh": 1.56}, "principal_values_in_HSE06_MHz": [14.6, 9.82, 9.72], "axis_of_b_in_HSE06": "0.95 0.07 0.30", "quadrupole_coupling_eQVzz/h_MHz": {"HSE06": -0.92, "DD-PBE0": -0.93, "r²SCAN": -0.91, "PBEsol": -0.82, "PBEsol on the mesh": -0.85}, "η_in_HSE06": 0.27}, {"nucleus": "¹⁴N", "count": 1, "place_Å": "-1.11 0.49 -0.75", "from_the_nearest_atom_with_the_most_spin_Å": 2.02, "neighbours": "2 Al at 1.82 to 1.84 Å, 1 Hf at 2.02 Å and 1 Y at 2.19 Å", "spin_on_each_atom": {"HSE06": 0.055, "DD-PBE0": 0.056, "r²SCAN": 0.055, "PBEsol": 0.056, "PBEsol on the mesh": 0.06}, "spin_in_its_sphere_in_HSE06": {"s": 0.001, "p": 0.012}, "isotropic_a_MHz": {"HSE06": 1.38, "DD-PBE0": 1.4, "r²SCAN": 3.38, "PBEsol": 1.76, "PBEsol on the mesh": 0.05}, "core's_part_of_a_in_HSE06_MHz": -1.0, "axial_b_MHz": {"HSE06": 1.89, "DD-PBE0": 1.89, "r²SCAN": 1.91, "PBEsol": 1.71, "PBEsol on the mesh": 1.91}, "principal_values_in_HSE06_MHz": [5.15, -0.59, -0.44], "axis_of_b_in_HSE06": "0.84 -0.25 0.49", "quadrupole_coupling_eQVzz/h_MHz": {"HSE06": 0.98, "DD-PBE0": 0.98, "r²SCAN": 0.95, "PBEsol": 0.9, "PBEsol on the mesh": 0.93}, "η_in_HSE06": 0.36}], "agreement_between_methods": {"about": "Each is against HSE06. The overlap is 1 − Σ|s − s′|/Σ(|s| + |s′|) over all atoms, and is 1 where their spins are the same. The counts and the mean are over the shells above that have a principal value of 5 MHz or more in HSE06, and the mean is of the changes' sizes, in the principal value whose axis lies nearest to that of HSE06's largest. DD-PBE0 has nearly HSE06's share of exact exchange in this host, so their agreement is little test.", "DD-PBE0": {"overlap_of_the_atoms'_spins": 1.0, "shells_with_the_same_sign_of_a": "8 of 8", "same_strongest_shell": true, "mean_change_in_the_largest_principal_value_percent": 1}, "r²SCAN": {"overlap_of_the_atoms'_spins": 0.98, "shells_with_the_same_sign_of_a": "8 of 8", "same_strongest_shell": true, "mean_change_in_the_largest_principal_value_percent": 13}, "PBEsol": {"overlap_of_the_atoms'_spins": 0.93, "shells_with_the_same_sign_of_a": "8 of 8", "same_strongest_shell": true, "mean_change_in_the_largest_principal_value_percent": 22}}, "host_crystal": {"space_group": "P6_3mc", "primitive_cell_Å": ["3.1071 0.0000 0.0000", "-1.5536 2.6908 0.0000", "0.0000 0.0000 4.9789"], "supercell_matrix": [[-4, 0, 0], [1, -2, 2], [2, 5, 0]], "nearest_image_Å": 12.4}, "run_times": ["a rough start in PBEsol or PBEsol+U, an HSE06 relaxation, and the couplings in HSE06 and then in the three other methods, and in PBEsol on a mesh, in VASP (160 atoms): 3,382 s on 16 vCPUs (AMD EPYC)."]}